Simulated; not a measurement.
{"formula": "Na4CoO4", "space_group": "P-1", "property": "orbital make-up of the electronic states", "method": {"name": "r²SCAN+U (U = 2.3 eV on Co), with Löwdin's projections of the states", "program": "our DFT code", "known_error": "In our tests on eleven compounds of Cr to Ni, VASP's U, which acts on other orbitals than our DFT code's, gave the d states 1 to 9 points more of the valence edge, in one made the lowest empty state another band's, and moved the d states' centre up by up to 0.4 eV and the anion's p down by up to 0.6 in the five where those were compared, while another choice of orbitals often changes a share by 10 to 60% of itself."}, "notes": ["Our DFT code projects the states on free atoms' orbitals, made orthogonal by Löwdin's method, and our own script averages over energy, so counts and shares are approximate.", "A shell's centre is the mean energy of the middle 80% of its filled states, over all its element's atoms, and its marks are the means around their 10% and 90% points. Its count includes its share of the bonds, so a formally empty shell has one too.", "What a shell has below the lowest energy that is counted, as in the 2s bands of N, O and F, is left out, so its count can be short.", "Energies are from the valence-band top, and states are counted down to −12 eV. A shell may have gaps between its marks, so its centre is a mean and needn't be a level. Weight in a distant band can pull a mark far out, and the centre too.", "The U lowers the filled states of the shell that it acts on and raises the empty ones, so these figures depend on its size.", "The shares of the highest filled and the lowest empty state are means over any states that are degenerate with them. Those within 0.3 eV can differ, since a flatter band nearby can outweigh that state.", "The rest of the states lies in shells that aren't named, such as most elements' outer s, or in no orbital, as between the atoms. Most metals' empty p shells aren't projected on, so their neighbours' counts and shares take in part of that weight.", "The remaining notes are on the crystal's structure and ground state.", "In our tests on oxides, the gap in r²SCAN with a U missed measured ones by 0.5 eV on average, and was about as often too wide as too narrow.", "r²SCAN+U can choose the wrong magnetic order, or give one to a crystal that really has none."], "structure": {"cell": {"a": 5.656, "b": 5.673, "c": 8.595, "alpha": 71.4, "beta": 80.84, "gamma": 68.28}, "sites": [["Na", "2i", 0.2318, 0.4789, 0.0698], ["Na", "2i", 0.2488, 0.2382, 0.4863], ["Na", "2i", 0.244, 0.6002, 0.6802], ["Na", "2i", 0.2582, 0.0516, 0.8971], ["Co", "2i", 0.2199, 0.843, 0.2543], ["O", "2i", 0.0223, 0.1664, 0.1386], ["O", "2i", 0.0265, 0.6337, 0.3041], ["O", "2i", 0.3539, 0.8458, 0.4279], ["O", "2i", 0.4757, 0.7061, 0.1174]], "relaxed_in": "r²SCAN+U (U = 2.3 eV on Co)", "starting_structure": "a calculated one from the Open Quantum Materials Database"}, "values": {"filled_shells": {"Co 3d": {"electrons_per_atom": 6.7, "centre_eV": -4.94, "lower_mark_eV": -6.3, "upper_mark_eV": -1.3}, "O 2p": {"electrons_per_atom": 5.2, "centre_eV": -1.7, "lower_mark_eV": -3.5, "upper_mark_eV": -0.3}}, "shares_within_0.3_eV_of_the_valence_band_top_percent": {"O 2p": 83, "Co 3d": 14, "the rest": 3}, "shares_within_0.3_eV_of_the_conduction_band_bottom_percent": {"Co 3d": 69, "O 2p": 28, "the rest": 3}, "shares_of_the_highest_filled_state_percent": {"O 2p": 83, "Co 3d": 15, "the rest": 2}, "shares_of_the_lowest_empty_state_percent": {"Co 3d": 70, "O 2p": 23, "the rest": 6}}, "ground_state": {"method": "r²SCAN+U", "program": "our DFT code", "energy_above_hull_meV_per_atom": 0, "magnetic_order": "antiferromagnetic"}, "run_times": {"this_property": ["Our DFT code, r²SCAN+U single point with density of states (36 atoms, 45 k-points, 420-point k-mesh for the density of states, spin-polarised): 4.3 min on 16 vCPUs (AMD EPYC)."]}}